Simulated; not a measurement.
{"formula": "BaAg2P2", "space_group": "I4/mmm", "property": "optical response and colour of a metal", "method": {"name": "r²SCAN", "program": "dft", "known_error": "In our tests on 21 metals, its reflectance near 633 nm missed the measured one by 4 percentage points in the median, but by 19 to 28 in copper, TiN and AuAl₂, and in an earlier test by 38 in VN."}, "notes": ["The spectrum is that of independent particles, without local fields or spin–orbit coupling. The free electrons' damping isn't calculated, but taken as 0.1 eV. The transitions between bands are smeared by 0.1 eV, and their lifetimes, which would smooth peaks and dips, are left out.", "A reflectance is a flat surface's at normal incidence, and the colour is that of its mirror reflection in daylight. They and ε are means over polarisations. The film is free-standing and has that mean ε, and the sunlight is AM1.5G. The sphere is far smaller than the wavelength, and a value for a range is a mean over photon energy. The dip is the lowest clear local minimum from 390 to 750 nm, and its place is only rough.", "r²SCAN puts the filled d bands of Ag too high, so any transitions from them begin too low, in a true metal by some tenths of an eV.", "The lowest plasmon is taken as the first energy at which ε₁ rises through zero with an ε₂ under 2, or under 5 if that zero is sharp. The strongest peak of energy loss can lie far higher. Over 8 eV ε₁ often grazes zero, so the plasmon can be many eV wide, and another zero could have counted. Its energy hasn't been tested against measurement."], "values": {"unscreened_plasma_energy_of_free_electrons_eV": 2.1, "least_unscreened_plasma_energy_over_polarisations_eV": 1.99, "polarisation_of_plasmon_and_onset": "none, as they are those of the mean ε", "lowest_plasmon_eV": 12.53, "interband_onset_eV": null, "reflectance_percent": {"450 nm": 34, "550 nm": 39, "633 nm": 43, "650 nm": 42}, "permittivity_at_633_nm": {"ε1": 9.0, "ε2": 12}, "dip_in_reflectance": {"wavelength_nm": 450, "reflectance_percent": 34}, "interband_ε2": {"0.5 eV": 12, "0.75 eV": 10, "1 eV": 8.9, "1.25 eV": 8.5, "1.5 eV": 11, "2 eV": 12, "3 eV": 9.6, "5 eV": 7.9}, "colour_CIELAB": {"L*": 69, "a*": 2, "b*": 6, "C*": 7}, "sunlight_absorbed_by_an_opaque_piece_percent": 62, "daylight_through_a_10_nm_film_percent": 38, "width_of_hyperbolic_range_eV": 0.0, "absorption_of_a_small_sphere_in_water_um2_per_um3": {"400 to 700 nm": 12, "700 to 1350 nm": 3.4}, "mean_interband_ε2_from_800_to_2500_nm": 9.8}, "structure": {"cell": {"a": 4.529, "c": 10.424}, "sites": [["Ba", "2a", 0, 0, 0], ["Ag", "4d", 0, 0.5, 0.25], ["P", "4e", 0, 0, 0.39]], "relaxed_in": "r²SCAN", "starting_structure": "a calculated one from the Open Quantum Materials Database"}, "ground_state": {"method": "r²SCAN", "program": "dft", "energy_above_hull_meV_per_atom": 66, "magnetic_order": "none"}, "notes_on_the_results": {"notes": ["The free electrons' plasma energy is 2.10 eV (2.2 across c and 2.0 along c). The mean ε₁ first rises through zero at 0.46 eV, but with an ε₂ of 16 that is too damped to count as a plasmon. The lowest zero that is sharp, or has little loss, is the plasmon at 12.53 eV.", "Up to 8 eV, the mean ε₂ of the transitions between bands has local peaks of 11 at 0.6 eV, 12 at 2.0 eV and 12 at 3.6 eV. It is already over 1 at 0.3 eV, the lowest energy that is looked at, so no onset is given. A clear window, in which it stays under 1 just above the plasmon, is looked for only where the plasmon lies under 5 eV.", "At 633 nm, by axis, ε is 13 + 8.7i across c and 0.23 + 19i along c. Depending on the polarisation, it reflects 38% across c and 53% along c, a contrast of 15 points.", "Between 0.5 and 5 eV, a small sphere of it in water absorbs with its most prominent peak at 0.80 eV, where its cross-section for each volume is 6.5 μm² per μm³ and ε is 1.1 + 6.3i for the polarisation that absorbs most. By 5 eV that cross-section has risen further, to 54. The sphere's plasmon needs ε₁ near −3.5 and a small ε₂.", "From 3.91 eV to 5.22 eV, ε₁ is negative for one polarisation and positive for another, and that is the widest of several such stretches. But to count as hyperbolic it has to be larger in size than ε₂ in both, and no such range is 0.05 eV wide. Within that stretch it comes nearest at 4.72 eV, where ε is 2.6 + 8.9i across c and −1.6 + 7.0i along c."]}, "run_times": {"this_property": ["r²SCAN single point with independent-particle optics (5 atoms, 600 k-points, 66 bands, k·p interpolation between the k-points): 43 s on 4 vCPUs (Intel Xeon)."]}}